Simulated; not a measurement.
{"formula": "CsAgMnTe2", "space_group": "Cmme", "property": "magnetic ground state among collinear orders", "method": {"name": "r²SCAN+rVV10", "program": "dft", "known_error": "On insulators without a U in our tests, it told rightly whether a magnet has a net moment or is an antiferromagnet in 124 of 135, missed measured ordered moments by 0.4 μB on average, and gave an order to 9 of 22 that really have none. Its competing phases and elements may have used any of our builds. Put on one zero, their energies agreed within 0.13 meV per atom in nine of ten, but about one magnetic run in fifty ended in another state."}, "notes": ["The moments are spins alone, and a site's is that within a sphere whose radius is about 0.4 of its atom's shortest bond.", "The values with spin–orbit coupling rest on a further run, with no atom moved and the spins started along c. All the others leave it out.", "Without a U, the gap in r²SCAN+rVV10 of a compound with moments on an open d shell can be several times too narrow."], "caution": "Some of these results are doubtful; see the notes after them.", "structure": {"cell": {"a": 6.377, "b": 15.458, "c": 6.828}, "sites": [["Cs", "4g", 0, 0.25, 0.2238], ["Ag", "4c", 0, 0, 0], ["Mn", "4b", 0.25, 0, 0.5], ["Te", "8m", 0, 0.111, 0.7074]], "relaxed_in": "r²SCAN+rVV10", "starting_structure": "a calculated one from the Alexandria database"}, "values": {"magnetic_order": "antiferromagnetic", "kind_of_order_is_decided_in_this_method": true, "net_moment_μB_per_formula_unit": 0.0, "site_moments_μB": {"Mn": [4.27, -4.27]}, "with_spin_orbit": {"sizes_of_spin_moments_μB": {"Mn": 4.27}}, "without_it_on_the_same_k_points": {"sizes_of_spin_moments_μB": {"Mn": 4.27}}, "list_of_orders": [{"order": "the ground state's order (spins opposed in all of the Mn–Mn pairs at 3.26 Å, all at 6.81 Å and all at 7.72 Å)", "energy_meV_per_magnetic_atom": -162}, {"order": "spins opposed in all of the Mn–Mn pairs at 3.26 Å, all at 6.81 Å and none at 7.72 Å", "energy_meV_per_magnetic_atom": -160}, {"order": "spins opposed in all of the Mn–Mn pairs at 3.26 Å, none at 6.81 Å and all at 7.72 Å", "energy_meV_per_magnetic_atom": -159}, {"order": "spins opposed in all of the Mn–Mn pairs at 3.26 Å, none at 6.81 Å and none at 7.72 Å", "energy_meV_per_magnetic_atom": -157}, {"order": "parallel spins", "energy_meV_per_magnetic_atom": 0}]}, "ground_state": {"method": "r²SCAN+rVV10", "program": "dft", "energy_above_hull_meV_per_atom": 62}, "notes_on_the_results": {"notes": ["By their coarse meshes of k-points, the list's energies can be several meV off.", "The crystal lies 62 meV per atom above another structure of this formula, one from our own calculations in space group Imma.", "Spins are opposed in all of the Mn–Mn pairs at 3.19 Å.", "This is the lowest state found from ten collinear starts. The list's distances and energies, per Mn, are from rougher runs with fewer k-points, on the structure relaxed from parallel spins. With the two compared states relaxed and with the full k-points, this state lies 176 meV per Mn below parallel spins. The list leaves out further states, from −82 up."]}}